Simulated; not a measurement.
{"series": "Ions by the loss of NCO from MH3(NCO), in the gas", "what_changes": "the central atom, M", "about": "These values are gathered from the members' own records, and the series may have further members that aren't given here. A pair of members is compared in the methods that have both. The methods disagree on it if two put it in opposite orders, each by more than any stated margin, and it's otherwise too close to tell if one is within that margin. Signs are counted likewise. A percentage is null where the mean size is within the margin. Agreement between methods doesn't show that they're right.", "quantities": [{"quantity": "the threshold at 0 K of dissociative attachment, with the electron on what is lost, in eV", "methods_and_checks": ["A threshold is the least energy that an electron has to bring for the parts at rest, with no barrier or resonance calculated, and a negative one means that the step gives out energy. Single points in PySCF, in a triple-zeta basis with diffuse functions (quadruple zeta for CCSD(T)), on ωB97X-D3(BJ) structures, with a shared spin–orbit shift and, unless the value is vertical, zero-point energy. A member may never have been made. Each ion has the lowest form that any start reached. Other isomers weren't searched for, and may lie lower. Thresholds of attachment aren't checked against measurements."], "members": [{"member": "e⁻ + SiH3(NCO) → SiH3 + NCO⁻", "ωB97M-V": 1.5, "PBE0-D3(BJ)": 1.44, "r²SCAN-D4": 1.39, "B2GP-PLYP-D3(BJ)": 1.46, "CCSD(T)": 1.38}, {"member": "e⁻ + GeH3(NCO) → GeH3 + NCO⁻", "ωB97M-V": 0.65, "PBE0-D3(BJ)": 0.7, "r²SCAN-D4": 0.64, "B2GP-PLYP-D3(BJ)": 0.71, "CCSD(T)": 0.62}, {"member": "e⁻ + SnH3(NCO) → SnH3 + NCO⁻", "ωB97M-V": 0.38, "PBE0-D3(BJ)": 0.42, "r²SCAN-D4": 0.37, "B2GP-PLYP-D3(BJ)": 0.43, "CCSD(T)": 0.36}], "agreement": {"margin": 0.05, "all methods": {"on_each_member's_sign": {"agree": 3, "disagree": 0}, "on_each_pair's_order": {"agree": 3, "disagree": 0}}, "PBE0-D3(BJ) against ωB97M-V": {"on_each_member's_sign": {"agree": 3, "disagree": 0}, "on_each_pair's_order": {"agree": 3, "disagree": 0}, "mean_difference": 0.01, "mean_absolute_difference_as_percent_of_the_mean_size": 5.9, "mean_absolute_difference_in_changes_between_members_as_percent_of_their_mean_size": 9.8}, "r²SCAN-D4 against ωB97M-V": {"on_each_member's_sign": {"agree": 3, "disagree": 0}, "on_each_pair's_order": {"agree": 3, "disagree": 0}, "mean_difference": -0.0433, "mean_absolute_difference_as_percent_of_the_mean_size": 5.1, "mean_absolute_difference_in_changes_between_members_as_percent_of_their_mean_size": 8.9}, "B2GP-PLYP-D3(BJ) against ωB97M-V": {"on_each_member's_sign": {"agree": 3, "disagree": 0}, "on_each_pair's_order": {"agree": 3, "disagree": 0}, "mean_difference": 0.0233, "mean_absolute_difference_as_percent_of_the_mean_size": 5.9, "mean_absolute_difference_in_changes_between_members_as_percent_of_their_mean_size": 8.9}, "CCSD(T) against ωB97M-V": {"on_each_member's_sign": {"agree": 3, "disagree": 0}, "on_each_pair's_order": {"agree": 3, "disagree": 0}, "mean_difference": -0.0567, "mean_absolute_difference_as_percent_of_the_mean_size": 6.7, "mean_absolute_difference_in_changes_between_members_as_percent_of_their_mean_size": 8.9}}}, {"quantity": "the threshold at 0 K of dissociative ionisation, in eV", "methods_and_checks": ["A threshold is the least energy that an electron has to bring for the parts at rest, with no barrier or resonance calculated, and a negative one means that the step gives out energy. Single points in PySCF, in a triple-zeta basis with diffuse functions (quadruple zeta for CCSD(T)), on ωB97X-D3(BJ) structures, with a shared spin–orbit shift and, unless the value is vertical, zero-point energy. A member may never have been made. Each ion has the lowest form that any start reached. Other isomers weren't searched for, and may lie lower. The check that follows covers only the members that are marked as within it. On 16 measured thresholds of dissociative ionisation (of halomethanes, three hydrides and three carbonyls), ωB97M-V is off by a mean of 0.25 eV (2.1%), which passes the limit of 3% that was set beforehand, as do its trends."], "members": [{"member": "e⁻ + SiH3(NCO) → SiH3⁺ + NCO + 2 e⁻", "ωB97M-V": 12.96, "PBE0-D3(BJ)": 13.07, "r²SCAN-D4": 13.08, "B2GP-PLYP-D3(BJ)": 13.08, "CCSD(T)": 13.05}, {"member": "e⁻ + GeH3(NCO) → GeH3⁺ + NCO + 2 e⁻", "ωB97M-V": 12.03, "PBE0-D3(BJ)": 12.12, "r²SCAN-D4": 12.14, "B2GP-PLYP-D3(BJ)": 12.21, "CCSD(T)": 12.18}, {"member": "e⁻ + SnH3(NCO) → SnH3⁺ + NCO + 2 e⁻", "ωB97M-V": 11.43, "PBE0-D3(BJ)": 11.46, "r²SCAN-D4": 11.47, "B2GP-PLYP-D3(BJ)": 11.58, "CCSD(T)": 11.56}], "agreement": {"margin": 0.05, "all methods": {"on_each_member's_sign": {"agree": 3, "disagree": 0}, "on_each_pair's_order": {"agree": 3, "disagree": 0}}, "PBE0-D3(BJ) against ωB97M-V": {"on_each_member's_sign": {"agree": 3, "disagree": 0}, "on_each_pair's_order": {"agree": 3, "disagree": 0}, "mean_difference": 0.0767, "mean_absolute_difference_as_percent_of_the_mean_size": 0.6, "mean_absolute_difference_in_changes_between_members_as_percent_of_their_mean_size": 5.2}, "r²SCAN-D4 against ωB97M-V": {"on_each_member's_sign": {"agree": 3, "disagree": 0}, "on_each_pair's_order": {"agree": 3, "disagree": 0}, "mean_difference": 0.09, "mean_absolute_difference_as_percent_of_the_mean_size": 0.7, "mean_absolute_difference_in_changes_between_members_as_percent_of_their_mean_size": 5.2}, "B2GP-PLYP-D3(BJ) against ωB97M-V": {"on_each_member's_sign": {"agree": 3, "disagree": 0}, "on_each_pair's_order": {"agree": 3, "disagree": 0}, "mean_difference": 0.15, "mean_absolute_difference_as_percent_of_the_mean_size": 1.2, "mean_absolute_difference_in_changes_between_members_as_percent_of_their_mean_size": 3.9}, "CCSD(T) against ωB97M-V": {"on_each_member's_sign": {"agree": 3, "disagree": 0}, "on_each_pair's_order": {"agree": 3, "disagree": 0}, "mean_difference": 0.123, "mean_absolute_difference_as_percent_of_the_mean_size": 1.0, "mean_absolute_difference_in_changes_between_members_as_percent_of_their_mean_size": 3.9}}}, {"quantity": "the threshold at 0 K of dissociative attachment, with the electron on what remains, in eV", "methods_and_checks": ["A threshold is the least energy that an electron has to bring for the parts at rest, with no barrier or resonance calculated, and a negative one means that the step gives out energy. Single points in PySCF, in a triple-zeta basis with diffuse functions (quadruple zeta for CCSD(T)), on ωB97X-D3(BJ) structures, with a shared spin–orbit shift and, unless the value is vertical, zero-point energy. A member may never have been made. Each ion has the lowest form that any start reached. Other isomers weren't searched for, and may lie lower. Thresholds of attachment aren't checked against measurements."], "members": [{"member": "e⁻ + SiH3(NCO) → SiH3⁻ + NCO", "ωB97M-V": 3.54, "PBE0-D3(BJ)": 3.54, "r²SCAN-D4": 3.47, "B2GP-PLYP-D3(BJ)": 3.82, "CCSD(T)": 3.59}, {"member": "e⁻ + GeH3(NCO) → GeH3⁻ + NCO", "ωB97M-V": 2.5, "PBE0-D3(BJ)": 2.54, "r²SCAN-D4": 2.41, "B2GP-PLYP-D3(BJ)": 2.79, "CCSD(T)": 2.6}, {"member": "e⁻ + SnH3(NCO) → SnH3⁻ + NCO", "ωB97M-V": 2.01, "PBE0-D3(BJ)": 2.0, "r²SCAN-D4": 1.88, "B2GP-PLYP-D3(BJ)": 2.2, "CCSD(T)": 2.05}], "agreement": {"margin": 0.05, "all methods": {"on_each_member's_sign": {"agree": 3, "disagree": 0}, "on_each_pair's_order": {"agree": 3, "disagree": 0}}, "PBE0-D3(BJ) against ωB97M-V": {"on_each_member's_sign": {"agree": 3, "disagree": 0}, "on_each_pair's_order": {"agree": 3, "disagree": 0}, "mean_difference": 0.01, "mean_absolute_difference_as_percent_of_the_mean_size": 0.6, "mean_absolute_difference_in_changes_between_members_as_percent_of_their_mean_size": 3.3}, "r²SCAN-D4 against ωB97M-V": {"on_each_member's_sign": {"agree": 3, "disagree": 0}, "on_each_pair's_order": {"agree": 3, "disagree": 0}, "mean_difference": -0.0967, "mean_absolute_difference_as_percent_of_the_mean_size": 3.6, "mean_absolute_difference_in_changes_between_members_as_percent_of_their_mean_size": 3.9}, "B2GP-PLYP-D3(BJ) against ωB97M-V": {"on_each_member's_sign": {"agree": 3, "disagree": 0}, "on_each_pair's_order": {"agree": 3, "disagree": 0}, "mean_difference": 0.253, "mean_absolute_difference_as_percent_of_the_mean_size": 9.4, "mean_absolute_difference_in_changes_between_members_as_percent_of_their_mean_size": 6.5}, "CCSD(T) against ωB97M-V": {"on_each_member's_sign": {"agree": 3, "disagree": 0}, "on_each_pair's_order": {"agree": 3, "disagree": 0}, "mean_difference": 0.0633, "mean_absolute_difference_as_percent_of_the_mean_size": 2.4, "mean_absolute_difference_in_changes_between_members_as_percent_of_their_mean_size": 3.9}}}]}